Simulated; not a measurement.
{"formula": "NpPS", "space_group": "Cm", "property": "relaxed structure and formation energy", "method": {"name": "r²SCAN", "program": "dft", "known_error": "On compounds of Pa to Cm in our tests, with or without rVV10, it missed over 50 measured formation enthalpies by 0.07 to 0.08 eV per atom and 147 volumes by 2.2% on average."}, "notes": ["A learned potential took the relaxation's first steps, and DFT finished it. No distortion of lower symmetry was looked for, except any that an order of spins or orbitals brings, so the crystal may be unstable against one.", "The values with spin–orbit coupling rest on a further run, with no atom moved and the spins started along c. All the others leave it out. With Pa to Cm we haven't tested the coupling's effect on the formation energy against measurement, and it can differ much between functionals and between programs.", "The hull is built from a list of measured and predicted phases of these elements, in the same method. Most of those were relaxed by a learned potential and then loosely by DFT, which in a few left the potential's cell as it was.", "In our tests the cohesive energies of Th to Cm missed by up to 1 eV per atom.", "The states at the Fermi level are averaged over about 0.1 eV.", "A label such as Np1 counts that element's sites, in the structure's order.", "The crystal's structure is within 0.1 Å of space group Imm2.", "A partly filled 5f shell has several states in r²SCAN, and a calculation can end in one that is up to 0.1 eV per atom above the lowest, with another gap and another ranking of the magnetic orders. In our tests, r²SCAN's volumes for metals with moments on uranium, plutonium or americium ran from 6% too small to 15% too large. An order of the 5f electrons can distort a crystal far more here than it really does: in our tests it strained a cubic one by 3.5%.", "The moments on neptunium are the spins alone, without the orbital moment, which opposes the spin and is usually as large or larger. The real moments on neptunium, and their order, may be quite different, and in many such metals they vanish.", "Neptunium has no stable isotope, so this crystal is radioactive.", "r²SCAN can give a metal moments that are too large, or that the real one lacks, and can choose the wrong order."], "caution": "Some of these results are doubtful; see the notes after them.", "values": {"formation_energy_eV_per_atom": -1.621, "energy_above_hull_meV_per_atom": 17, "cohesive_energy_eV_per_atom": 5.19, "band_gap_eV": 0.0, "states_at_fermi_level_per_eV_per_atom": 0.17, "unenhanced_sommerfeld_coefficient_mJ_per_K2_per_mol_of_atoms": 0.39, "density_g_per_cm3": 8.07, "volume_Å3_per_atom": 20.59, "magnetic_order": "ferrimagnetic", "kind_of_order_is_decided_in_this_method": false, "net_moment_μB_per_formula_unit": 0.01, "formation_energy_with_spin_orbit_eV_per_atom": -1.57, "band_gap_with_spin_orbit_eV": 0.0, "states_at_fermi_level_with_spin_orbit_per_eV_per_atom": 0.22, "dimensions_of_bonding": 3, "is_polar": true, "nearest_neighbours_Å": {"P–P": 2.36, "Np–S": 2.81}, "neighbours": {"Np1": "5 S (2 at 2.82, 2 at 2.84 and 1 at 2.92 Å) and 4 P (1 at 2.96, 2 at 3.04 and 1 at 3.10 Å)", "Np2": "5 S (2 at 2.81, 2 at 2.85 and 1 at 2.94 Å) and 4 P (1 at 3.00, 2 at 3.01 and 1 at 3.12 Å)", "P1": "2 P at 2.36 Å (106° apart) and 4 Np at 2.96 to 3.12 Å", "P2": "2 P at 2.36 Å (106° apart) and 4 Np (2 at 3.01 and 2 at 3.04 Å)", "S1": "5 Np (2 at 2.82, 2 at 2.84 and 1 at 2.94 Å)", "S2": "5 Np (2 at 2.81, 2 at 2.85 and 1 at 2.92 Å)"}, "shortest_distances_of_other_pairs_Å": {"Np–Np": 3.76}, "lowest_mixture_of_other_formulas": [{"formula": "Np2S3", "space_group": "Pnma", "share_of_atoms": 0.556, "formation_energy_eV_per_atom": -2.181, "structure_is_from": "the Materials Project"}, {"formula": "NpP5", "space_group": "P2_1/m", "share_of_atoms": 0.222, "formation_energy_eV_per_atom": -0.574, "structure_is_by_analogy": true}, {"formula": "NpP2", "space_group": "P2_1/c", "share_of_atoms": 0.222, "formation_energy_eV_per_atom": -1.065, "structure_is_by_analogy": true}], "energy_above_that_mixture_meV_per_atom": -45}, "structure": {"cell": {"a": 17.183, "b": 3.764, "c": 3.922, "beta": 103.13}, "sites": [["Np", "2a", 0, 0, 0], ["Np", "2a", 0.2785, 0, 0.2812], ["P", "2a", 0.1379, 0, 0.665], ["P", "2a", 0.6406, 0, 0.0306], ["S", "2a", 0.454, 0, 0.4505], ["S", "2a", 0.8253, 0, 0.8208]], "relaxed_in": "r²SCAN", "before_relaxation": {"source": "a calculated one from the Open Quantum Materials Database", "left_out_as_compressed": true, "compared_with": "the relaxed cell, which is over 3% larger"}}, "notes_on_the_results": {"notes": ["Another order lies about as low in the rougher runs, and the net moment is small, so the kind of order isn't decided.", "The crystal's relaxation began in space group I4/mmm with 6 atoms in the primitive cell, and didn't keep that symmetry.", "Through its 4 P and 5 S, each Np shares faces with 5 Np, edges with 4 Np, and corners with 8 Np.", "The formation energy is relative to α-Np, black P (measured enthalpies usually start from red P or else from white P, which lies higher) and orthorhombic S₈.", "The crystal lies 17 meV per atom above another structure of this formula, one built by analogy with a form of CePS, in space group I4mm. That structure has a formation energy of −1.638 eV per atom and 20.9 Å³ per atom, and is listed with 12 atoms in its primitive cell. On its own mesh of k-points, that structure's gap is zero in r²SCAN (a full calculation may find another magnetic order, and a gap that differs by about 1 eV).", "Its opposed Np moments are equal, as in an antiferromagnet, and it counts as ferrimagnetic only because no symmetry relates their sites.", "Against the structure on which the magnetic orders were first compared, the lowest one's relaxation strains the crystal by up to 3.4% and shifts atoms by up to 0.36 Å.", "It has no gap, as the valence and conduction bands overlap, by at least 0.24 eV. DFT can miss strong correlation in the 5f bands of neptunium, so the real states at the Fermi level may be quite different.", "With spin–orbit coupling it has no gap, as the valence and conduction bands, of both spins together, overlap by at least 0.29 eV. Without it there is none, as they overlap by at least 0.24 eV. The two overlaps come from different k-points, so a change in them needn't all be the coupling's."]}, "run_times": {"relaxation_and_ground_state": ["The learned potential PET-OMat, first guess at the structure, which DFT may not use (6 atoms): 11 s on 4 vCPUs (AMD EPYC).", "r²SCAN single point, 7 runs (spin-polarised): from 22 s (6 atoms, 72 k-points) to 87 s (6 atoms, 800 k-points) on 4 vCPUs, summing to 6.6 min.", "r²SCAN single point, 11 runs (spin-polarised): from 22 s (12 atoms, 200 k-points, light settings) to 3.8 min (12 atoms, 450 k-points) on 16 vCPUs (Intel Xeon), summing to 16 min.", "r²SCAN relaxation, 7 runs (spin-polarised): from 48 s (6 atoms, 400 k-points, 7 steps) to 16 min (12 atoms, 450 k-points, 15 steps) on 16 vCPUs, summing to 37 min.", "r²SCAN single point with band energies, 3 runs (6 atoms, 720 k-points, spin-polarised): from 2.0 min (bands at 15 k-points) to 2.2 min (bands at 477 k-points) on 16 vCPUs (Intel Xeon), summing to 6.2 min.", "r²SCAN single point with density of states (6 atoms, 144 k-points, 1,152-point k-mesh for the density of states, spin-polarised): 51 s on 16 vCPUs (Intel Xeon).", "r²SCAN+SOC single point with density of states (6 atoms, 144 k-points, 1,152-point k-mesh for the density of states): 6.7 min on 16 vCPUs (Intel Xeon).", "r²SCAN+SOC single point with band energies (6 atoms, 144 k-points, bands at 16 k-points): 1.9 min on 16 vCPUs (Intel Xeon).", "Together these used 19 vCPU-hours."]}}